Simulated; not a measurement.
{"formula": "BaNpO3", "space_group": "Pnma", "property": "magnetic ground state among collinear orders", "method": {"name": "r²SCAN+U (U = 1 eV on Np)", "program": "dft", "known_error": "Our tests don't give its error for the magnetic order of a compound of Np or Pu, and it can choose the wrong order, or give one to a crystal that really has none."}, "notes": ["The moments are spins alone, and a site's is that within a sphere whose radius is about 0.4 of its atom's shortest bond.", "The values with spin–orbit coupling rest on a further run, with no atom moved and the spins started along c. All the others leave it out. A small change in an actinide's spin doesn't show that the coupling matters little.", "The moments on neptunium are the spins alone, without the orbital moment, which opposes the spin and is usually as large or larger. The real moments on neptunium, and their order, may be quite different, or they may vanish.", "With spin–orbit coupling a gap in r²SCAN+U is usually too narrow, so it needn't be nearer the real one than the gap without."], "caution": "Some of these results are doubtful; see the notes after them.", "values": {"magnetic_order": "antiferromagnetic", "kind_of_order_is_decided_in_this_method": true, "net_moment_μB_per_formula_unit": 0.0, "site_moments_μB": {"Np": [2.61, -2.61]}, "with_spin_orbit": {"sizes_of_spin_moments_μB": {"Np": 2.47}}, "without_it_on_the_same_k_points": {"sizes_of_spin_moments_μB": {"Np": 2.61}}, "list_of_orders": [{"order": "the ground state's order (spins opposed in all of the Np–Np pairs at 4.39 Å, all at 4.41 Å and none at 6.23 Å)", "energy_meV_per_magnetic_atom": -6.2}, {"order": "spins opposed in half of the Np–Np pairs at 4.39 Å, all at 4.41 Å and 2/5 at 6.23 Å", "energy_meV_per_magnetic_atom": -5.1}, {"order": "spins opposed in none of the Np–Np pairs at 4.39 Å, all at 4.41 Å and 4/5 at 6.23 Å", "energy_meV_per_magnetic_atom": -4.0}, {"order": "spins opposed in all of the Np–Np pairs at 4.39 Å, half at 4.41 Å and 3/5 at 6.23 Å", "energy_meV_per_magnetic_atom": -3.9}, {"order": "parallel spins", "energy_meV_per_magnetic_atom": 0}]}, "structure": {"cell": {"a": 6.233, "b": 8.788, "c": 6.248}, "sites": [["Ba", "4c", 0.0197, 0.25, 0.4928], ["Np", "4a", 0, 0, 0], ["O", "4c", 0.4853, 0.25, 0.5786], ["O", "8d", 0.2241, 0.5426, 0.7245]], "relaxed_in": "r²SCAN+U (U = 1 eV on Np)", "starting_structure": "a calculated one from the Open Quantum Materials Database"}, "ground_state": {"method": "r²SCAN+U", "program": "dft", "energy_above_hull_meV_per_atom": 0}, "notes_on_the_results": {"notes": ["By their coarse meshes of k-points, the list's energies can be several meV off.", "Learned potentials relaxed some other structures of this formula and put them higher, and DFT didn't calculate them, so one may still be lower.", "Spins are opposed in all of the Np–Np pairs at 4.39 Å and in all at 4.41 Å. The spins form alternating (011) layers, 2.5 Å apart. The pairs that O bridges at over 140° are Np–O–Np at 4.39 Å (154°) and 4.41 Å (158°), all opposed.", "This is the lowest state found from 18 collinear starts. The list's distances and energies, per Np, are from rougher runs with fewer k-points, on the structure relaxed from parallel spins. With the full k-points, and relaxed only where that promised a gain, this state lies 6.1 meV per Np below parallel spins. Relaxing this order promised next to no gain, so its structure is the one to which the parallel start relaxed. The list leaves out further states, from −3.9 up.", "The electrons with a U may settle in several states, and this is the lowest that a search found in this cell."]}}